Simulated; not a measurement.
{"property": "adsorption energy", "adsorbate": "AlCl3", "adsorbate_name": "aluminium trichloride", "adsorbate_formula": "AlCl3", "surface": "bare Ru(10-10)", "series": ["Adsorption of the methylaluminium chlorides on bare Ru(10-10), changing the number of Cl", "Adsorption of compounds of Al on bare Ru(10-10), changing the ligands"], "definition": "The energy of the slab with one adsorbate, less those of the relaxed clean slab and the free adsorbate, so that a negative one means binding. It has no zero-point, thermal or spin–orbit term.", "method": "Plane-wave PAW DFT, with a dipole correction and Gaussian smearing of 0.2 eV, extrapolated to none. r²SCAN+rVV10 relaxed the slabs at a cutoff of 570 eV with a Γ-centred 3×3 mesh. rev-vdW-DF2 and vdW-DF2 each relaxed the lowest structure and its references again, with no search of its own (so a looser form may be lower in it) and with the slab scaled to its own lattice, at 510 eV (570 for vdW-DF2). The free adsorbate is in a box, at Γ with 0.01 eV of smearing. The DFT code's cutoffs are the middle of a smooth edge, and its single points have its search for lower electronic states. The slab's runs have no spin, though r²SCAN+rVV10 would lower the clean one's free energy at this smearing by 0.22 eV by making it magnetic, which is probably an artefact.", "slab": "The slab was cut from the bulk crystal, with 8 atomic layers. The lowest 4 are held at the bulk's places. Its cell has 64 Ru, and one adsorbate on one side, which is 1.09 per nm².", "search": "The learned potential PET-MAD with D3 and another learned potential proposed poses from 208 starts and 48 further moves. DFT took a few steps in 10 trials, and went on to relax 4. The search was for the whole molecule, and didn't look for its reactions, whose products may lie much lower. Starts were put in contact, so a barrier may lie between the gas and a structure here.", "known_errors": "Against 16 measured energies of NH₃ and small organic molecules on Cu, Ag, Au and Pt, r²SCAN+rVV10 failed our check. It missed them by 0.22 eV on average (31% of their mean), always binding too strongly, and changes between like cases by 0.22 eV (42%). The other methods' errors in the energies were 11% in rev-vdW-DF2, 34% in vdW-DF2 and 55% in RPBE (4 cases). None of those adsorbates had Al or Cl. Against the RPA on its own structures, on Cu, Ru, Mo and TiN, r²SCAN+rVV10 bound molecules more strongly by 0.42 eV on average (44%, in 38 cases), and atoms and radicals by 0.45 eV (12%, in 17). rev-vdW-DF2 did so by 21% and 13%. In 70 random cases, two searches that were at least as thorough as this one differed by over 0.05 eV in five (by up to 1.2 eV, or about 50%), and in a sixth only one of them found a minimum with the molecule whole. So a lower structure is missed in a few per cent or more. In 25 cases, 1.3 to 2 times the area moved the energy by 0.02 eV on average (1%), and 0.19 at most. On ten metallic faces two more held layers moved CO's and O's energies by 0.06 eV on average (2%), and by 0.13 at most.", "notes": ["The energies count from a single molecule, but its vapour can be largely dimers or larger clusters, from which it would bind less strongly."], "adsorption_energy_eV": {"r²SCAN+rVV10": -3.64, "rev-vdW-DF2": -3.24, "vdW-DF2": -2.05}, "agreement": "The 3 functionals agree on the sign. They span 1.59 eV, or 44% of r²SCAN+rVV10's value.", "the_same_from_half_of_Al2Cl6_eV": {"r²SCAN+rVV10": -2.93, "rev-vdW-DF2": -2.61, "vdW-DF2": -1.56}, "log10_of_the_desorption_rate_per_s": {"about": "Only an estimate, which takes the binding energy for the barrier. Its prefactor of 1e16 per second is assumed, and could be off by two or three powers of ten. Each 0.1 eV of error in the energy is about another, and r²SCAN+rVV10 mostly binds too strongly, so the true rate is probably higher, and may lie outside the range. A reaction may come first.", "150 °C": {"r²SCAN+rVV10": -27, "range_over_the_functionals": [-27, -8]}, "300 °C": {"r²SCAN+rVV10": -16, "range_over_the_functionals": [-16, -2]}}, "in_r²SCAN+rVV10": {"geometry": {"about": "A bond here is a distance within 0.4 Å of the sum of two covalent radii, or 0.3 Å with H.", "binding": "Its Al is bonded to 3 Ru of the surface; 2 of its Cl are each bonded to 1 Ru of the surface; 1 of its Cl is bonded to 2 Ru of the surface.", "bonds_to_the_surface": {"adsorbate Al (which had bonds to 3 Cl) to surface Ru": {"ang": [2.42, 2.78, 2.79], "bond_index_ICOBI": [0.49, 0.17, 0.17]}, "adsorbate Cl (which had bonds to 1 Al) to surface Ru": {"ang": [2.52, 2.52, 2.68, 2.68], "bond_index_ICOBI": [0.25, 0.25, 0.17, 0.17]}}, "height_of_its_lowest_Al_over_the_outermost_Ru_ang": 1.62, "its_most_changed_bonds_free_and_adsorbed_ang": {"Al–Cl": [[2.066, 2.257], [2.066, 2.228], [2.066, 2.227]]}, "angles_free_and_adsorbed_deg": {"at its bonded Al": [[120.0, 120.0, 120.0], [99.4, 112.6, 112.8]]}, "largest_move_in_the_slab_but_for_H_ang": {"Ru": 0.09}, "shortest_distance_to_its_periodic_images_ang": 6.37}, "parts_of_the_energy_eV": {"straining_the_slab": 0.17, "straining_the_adsorbate": 1.51, "between_its_periodic_images_without_the_slab": 0.02, "joining_the_two_in_those_shapes": -5.34}, "rVV10's_term_within_the_whole_eV": -0.61, "bader_charges_e": {"net_on_the_adsorbate's_atoms": 0.14, "at_its_closest_bonds_before_and_after": {"adsorbate Al (which had bonds to 3 Cl)": [2.44, 2.32], "adsorbate Cl (which had bonds to 1 Al)": [-0.81, -0.73], "surface Ru": [-0.03, -0.6]}}, "dipole_of_the_free_adsorbate_debye": 0.0, "work_function_clean_and_covered_eV": [4.83, 4.84], "d_band_centre_of_the_clean_site_from_the_fermi_level_eV": {"Ru": -1.82}, "vibrations": {"about": "Harmonic and unscaled. The slab is fixed but for atoms bonded to the adsorbate (unless 6.5 or more times as heavy as their partner), so some modes are partly the slab's. The zero-point change is with all of it fixed. The adsorbed list has only modes with over 12% of their kinetic energy on the adsorbate. Modes against the surface are rough, and those under 100 cm⁻¹ aren't listed.", "free_per_cm": [626, 624, 385, 200, 146, 145], "adsorbed_per_cm": [412, 389, 382, 266, 209, 196, 187, 177, 143, 133, 132, 129, 128, 121], "change_of_zero_point_energy_on_adsorption_eV": 0.01}, "other_relaxed_structures": [{"binding": "Its Al is bonded to 4 Ru of the surface; 2 of its Cl are each bonded to 2 Ru of the surface.", "closest_bonds": ["adsorbate Al (which had bonds to 3 Cl) to surface Ru, 2.61 Å", "adsorbate Al (which had bonds to 3 Cl) to surface Ru, 2.64 Å"], "energy_from_the_same_zero_eV": -3.51}, {"binding": "It is split into AlCl2 (bonded to the surface's Ru) and Cl (bonded to the surface's Ru). Within the adsorbate 1 Al–Cl bond opened.", "energy_from_the_same_zero_eV": -3.19}], "structure": {"about": "In Å, from the slab's nearest atom, with z along the outward normal.", "cell_ang": [[10.788, 0.0, 0.0], [-5.394, 8.504, 0.0], [0.0, 0.0, 29.0]], "adsorbate": ["Al 0.00 -0.32 2.40", "Cl 1.69 -1.49 3.24", "Cl 0.00 1.83 3.08", "Cl -1.70 -1.48 3.23"], "nearest_atoms_of_the_slab": ["Ru 0.00 0.00 0.00", "Ru 1.39 -2.14 0.82", "Ru -1.39 -2.14 0.82", "Ru -1.34 2.12 0.78", "Ru 1.34 2.12 0.78", "Ru -4.06 -2.12 0.74", "Ru 4.06 -2.12 0.74", "Ru -2.71 0.02 0.06", "Ru 2.71 0.02 0.06", "Ru 0.00 4.26 0.08"]}}, "as_the_other_functionals_relaxed_it": {"rev-vdW-DF2": {"lattice_longer_by_percent": 0.5, "bond_from_its_Al_to_Ru_ang": 2.42}, "vdW-DF2": {"lattice_longer_by_percent": 3.6, "binding": "Its Al is bonded to 3 Ru of the surface; 3 of its Cl are each bonded to 1 Ru of the surface.", "bond_from_its_Al_to_Ru_ang": 2.54}}, "orbital_levels_from_the_vacuum_eV": {"about": "An empty level within 1.2 eV of the vacuum is left out.", "r²SCAN+rVV10": {"free_adsorbate": {"highest_filled": -8.32, "lowest_empty": -1.8}}}, "runs_below": "They are those on the slab with its adsorbate, and any that ran out of memory. The references' had like inputs, and are left out with their warnings. The first steps were stopped after six on purpose, which the DFT code can call a failure.", "run_times": ["relaxations with a learned potential, and not DFT (68 atoms): 7 s on one shared H100.", "search for poses with the learned potential PET-MAD-S 1.6.0 and D3 (68 atoms): 938 s on 16 vCPUs (AMD EPYC).", "r²SCAN+rVV10 first steps from several poses in the DFT code, 3 runs (68 atoms): 502 to 1,994 s each on 8 vCPUs (AMD EPYC).", "r²SCAN+rVV10 relaxation, 3 runs (68 atoms): 463 to 619 s each on 8 vCPUs (AMD EPYC, Intel Xeon).", "r²SCAN+rVV10 forces at displaced structures, for vibrations, in the DFT code (68 atoms): 7,119 s on 8 vCPUs (AMD EPYC).", "r²SCAN+rVV10 single point, 3 runs (68 atoms): 514 to 1,115 s each on 8 vCPUs (AMD EPYC).", "rev-vdW-DF2 relaxation (68 atoms): 310 s on 8 vCPUs (AMD EPYC).", "rev-vdW-DF2 single point (68 atoms): 102 s on 8 vCPUs (AMD EPYC).", "vdW-DF2 relaxation (68 atoms): 308 s on 8 vCPUs (AMD EPYC).", "vdW-DF2 single point (68 atoms): 152 s on 8 vCPUs (AMD EPYC)."]}